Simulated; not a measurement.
{"formula": "Hf2MnSi2", "space_group": "P4/mbm", "property": "Bader charges", "method": {"name": "r²SCAN, with Bader's analysis of the density", "program": "our DFT code", "known_error": "In our tests on over 100 crystals, our DFT code's and VASP's mean charges of an element differed by 0.01 e in the median, and by about 0.3 e at most, in perchlorates, where our DFT code's match a calculation with all the electrons."}, "notes": ["A Bader charge is not an oxidation state: in a salt it's usually smaller, and in an alloy it also counts how the atoms share the space.", "Our own script averages the atoms' charges, and gives any maximum of the density on a bond between two like atoms of a non-metal or metalloid to those atoms.", "Electrons between the atoms, as in an electride, count as an atom's unless the density has a maximum there.", "The values leave out spin–orbit coupling.", "The remaining notes are on the crystal's structure and ground state.", "r²SCAN can give a metal moments that are too large, or that the real one lacks, and can choose the wrong order."], "caution": "The crystal's structure or ground state is in some doubt; see the notes after the results.", "structure": {"cell": {"a": 6.491, "c": 3.879}, "sites": [["Hf", "4g", 0.1741, 0.6741, 0], ["Mn", "2b", 0, 0, 0.5], ["Si", "4h", 0.3706, 0.8706, 0.5]], "relaxed_in": "r²SCAN", "starting_structure": "a calculated one from the Alexandria database"}, "values": {"mean_charges_e": {"Hf": 1.4, "Mn": 0.08, "Si": -1.44}, "mean_basin_volumes_Å3": {"Hf": 14.5, "Mn": 14.7, "Si": 19.0}}, "ground_state": {"method": "r²SCAN", "program": "our DFT code", "energy_above_hull_meV_per_atom": 53, "magnetic_order": "ferromagnetic"}, "notes_on_the_results": {"notes": ["The remaining notes are on the crystal's structure and ground state.", "Another structure of this formula, one from OQMD in space group C2/m, lies 12 meV per atom below the crystal."]}, "run_times": {"this_property": ["Our DFT code, r²SCAN single point with Bader charges (10 atoms, 512 k-points, spin-polarised): 2.4 min on 4 vCPUs (Intel Xeon)."]}}